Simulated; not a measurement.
{"formula": "SrAlGeH", "space_group": "P3m1", "property": "spin–orbit splittings at the band edges", "method": {"name": "r²SCAN with spin–orbit coupling", "program": "dft", "known_error": "In our tests on 11 semiconductors with no atom heavier than tellurium, r²SCAN's split-off energies were typically 5% under the measured ones (in Carrier and Wei, arXiv:cond-mat/0403409), while its gaps are usually too narrow, and its spin splittings have had only one test against measurement (Sakano et al., arXiv:1205.3005)."}, "notes": ["The bands, and so the gap, were made self-consistent with spin–orbit coupling, with no atom moved.", "Coordinates of k are in the reciprocal axes of the conventional cell."], "values": {"r²SCAN_gap_without_the_coupling_eV": 1.02, "r²SCAN_gap_with_the_coupling_eV": 0.97, "valence_top_at": "near k = (0.02, 0, 0.5)", "conduction_bottom_at": "near k = (0.46, 0, 0.12)", "valence_spin_splitting_meV": 31, "valence_spin_splitting_coefficient_α_eV_Å": 0.84, "conduction_spin_splitting_meV": 6}, "structure": {"cell": {"a": 4.24, "c": 4.99}, "sites": [["Sr", "1a", 0, 0, 0], ["Al", "1b", "1/3", "2/3", 0.4578], ["Ge", "1c", "2/3", "1/3", 0.5601], ["H", "1b", "1/3", "2/3", 0.1111]], "relaxed_in": "r²SCAN", "starting_structure": "a calculated one from the Materials Project"}, "ground_state": {"method": "r²SCAN", "program": "dft", "energy_above_hull_meV_per_atom": 0, "magnetic_order": "none"}, "notes_on_the_results": {"notes": ["Without the coupling, neither edge is a threefold level that lies clear of the other bands, so no split-off energy is given.", "Spins at the valence edge: the band's two branches lie 31 meV apart. The edge lies 0.036 Å⁻¹ from A, where time reversal makes them meet, and 24 meV higher than the band there. Near A they part by 2αk, with a linear coefficient α of 0.84 eV Å across [0 0 1] and next to nothing along it. The spins circle round the point at right angles to k, in Rashba's pattern. Their component along any one axis makes up at most 50% of their squared length, with each direction of k weighted by its splitting squared. By the same measure, Rashba's pattern makes up 100%.", "Spins at the conduction edge: the band's two branches lie 6.5 meV apart. The edge lies 0.173 Å⁻¹ from M, where time reversal makes them meet, and 13 meV lower than the band there. That is more than the splitting, so the edge has been moved by something else, and no linear coefficient describes it. Close to M the band's branches part by 2αk, with α of 0.13 eV Å along [0 1 0] and next to nothing across it, which doesn't count as the edge's.", "The remaining notes are on the crystal's structure and ground state.", "At its size, the gap in r²SCAN is typically 20 to 40% too narrow, by our tests, and can be under half the real one."]}, "run_times": {"this_property": ["r²SCAN+SOC single point with band energies (4 atoms, 135 k-points, with a search for the band edges over many further k-points): 6 s on 4 vCPUs (AMD EPYC)."]}}